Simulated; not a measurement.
{"formula": "Cu2SiS3", "space_group": "Cmc2_1", "property": "point defect", "of": {"defect": "interstitial S"}, "method": {"name": "HSE06 supercell at one k-point, with the atoms relaxed from where r²SCAN left them after a search in PBEsol, and corrected for its size, with r²SCAN's changes of energy in a larger supercell of 144 atoms", "program": "VASP 6.6.1, with our DFT code for the band gap and the permittivities, and pydefect 0.10.1 for the correction", "known_error": "This sort of defect wasn't checked systematically, but donors' levels deeper than 0.1 eV were 0.3 eV from measured ones on average, and anion vacancies' 0.5 eV; those tests had no larger supercell and no relaxation in the hybrid."}, "notes": ["Charges from 0 to −2 were calculated, in a supercell of 72 atoms whose images lie 10.9 Å apart. There, at one mean-value k-point, away from Γ, VASP relaxed 25 defect structures with PBEsol, and then, with r²SCAN, the best at each charge that the defect held. A relaxation stops, often at its first step in the second functional, once it is predicted to gain under 4 meV more in the first or 8 meV in the second, and that gain is counted. One that runs out of steps may have up to 50 meV left. The size correction (after Kumagai and Oba) uses a static permittivity of 9.0 to 10.6 by axis.", "Only its likeliest places were calculated, so a lower one may have been missed. Only the nearest neighbours are listed, so longer bonds may be left out.", "The remaining notes are on the crystal's structure and ground state.", "r²SCAN puts Cu's and Ag's filled d levels too high, so such a compound's gap is typically 0.6 to 1.1 eV too narrow, and can close."], "caution": "Some of these results are doubtful; see the notes after them.", "values": {"host_band_gap_eV": 2.46, "stable_charges": [0, -2], "further_charges_may_be_stable": true, "transition_levels": [{"charges": "0/-2", "above_valence_band_eV": 1.7, "below_conduction_band_eV": 0.76}]}, "structure": {"cell": {"a": 10.912, "b": 6.351, "c": 6.043}, "sites": [["Cu", "8b", 0.1614, 0.1638, 0], ["Si", "4a", 0, 0.3309, 0.471], ["S", "4a", 0, 0.3448, 0.8429], ["S", "8b", 0.1616, 0.177, 0.375]], "relaxed_in": "r²SCAN", "starting_structure": "a calculated one from the Materials Project"}, "ground_state": {"method": "r²SCAN", "program": "our DFT code", "energy_above_hull_meV_per_atom": 8, "magnetic_order": "none"}, "notes_on_the_results": {"notes": ["VASP then relaxed the perfect cell and four of the defect's structures in HSE06, on the same lattice. The perfect cell's atoms moved by up to 0.03 Å, which gained 0.14 eV, and the defect's structures were given the same moves beforehand. The valence-band top is the perfect cell's highest level, moved by r²SCAN's step from its k-point to the true top. The gap of 2.46 eV is HSE06's by our DFT code on r²SCAN's structure, plus the 0.07 eV by which relaxing widened it at the cell's k-point.", "With r²SCAN, VASP also relaxed the states that are stable or nearly so in a larger supercell, of 144 atoms whose images lie 14.0 Å apart, and corrected them likewise. That changed their energies by −0.02 eV at 0, +0.11 eV at −1 and +0.02 eV at −2. HSE06 wasn't run in that cell, and its energies at those charges are given the same changes.", "As the Fermi level rises through the gap, the defect's charge goes from 0 to −2. (0/−2) lies 1.70 eV above the valence-band top and 0.76 eV below the conduction-band bottom. It takes more than one electron at once (negative U), and there the charge −1 lies 0.54 eV higher. No positive state was found to be stable in the gap.", "Counting from the valence-band top, the study from r²SCAN's energies, in HSE06's gap of 2.39 eV on r²SCAN's structure, has (0/−2) at 1.69 eV.", "At a charge of −2, it has 2 Si at 2.10 to 2.14 Å and 1 Cu at 2.25 Å, and one Cu atom has moved 0.8 Å off its site. At a charge of 0, it has 1 S at 1.99 Å, 1 Si at 2.09 Å and 1 Cu at 2.43 Å, and one S atom has moved 0.9 Å away from it.", "The defect's own relaxation in HSE06 gained 0.04 eV at 0, 0.04 eV at −1 and 0.04 eV at −2.", "No run was made at a positive charge, since the search stops where PBEsol shows no level of the defect's own for more holes, so such a state isn't ruled out.", "HSE06 often makes so wide a gap too narrow, by a few tenths of an eV or, in the widest, by over 2 eV, so levels may lie further from one edge or both than is given, and one just inside the true gap may be missed.", "Another form of this crystal is 2 meV per atom lower, so this one may be unstable to a distortion that this supercell can't hold."]}, "run_times": {"this_property": ["Our DFT code, r²SCAN single point (12 atoms, 48 k-points): 7 s on 4 vCPUs (AMD EPYC).", "Our DFT code, HSE06 single point with band energies (12 atoms, 60 k-points, bands at 7 k-points): 1.8 min on 16 vCPUs (AMD EPYC).", "Our DFT code, r²SCAN single point with band energies (12 atoms, 90 k-points, bands at 4 k-points): 15 s on 4 vCPUs (AMD EPYC).", "Our DFT code, r²SCAN DFPT Γ-point phonons, permittivity and Born charges with their ground state (12 atoms, 72 k-points, further k-points of its own for the field's response): 42 s on 16 vCPUs (AMD EPYC).", "pydefect, finite-size charge corrections, 26 runs: 2 to 5 s each on 4 vCPUs, summing to 67 s.", "Its runs, timed or not, include those on the perfect crystal, and the semilocal search for the defect's structures."]}}